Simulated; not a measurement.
{"formula": "Y4Cu2AuZn", "space_group": "R-3m", "property": "Bader charges", "method": {"name": "r²SCAN, with Bader's analysis of the density", "program": "our DFT code", "known_error": "In our tests on over 100 crystals, our DFT code's and VASP's mean charges of an element differed by 0.01 e in the median, and by about 0.3 e at most, in perchlorates, where our DFT code's match a calculation with all the electrons."}, "notes": ["Sites are numbered by element in the order of the structure's list, and are given only where an element's atoms differ by 0.05 e or more.", "A Bader charge is not an oxidation state: in a salt it's usually smaller, and in an alloy it also counts how the atoms share the space.", "Our own script averages the atoms' charges, and gives any maximum of the density on a bond between two like atoms of a non-metal or metalloid to those atoms.", "Electrons between the atoms, as in an electride, count as an atom's unless the density has a maximum there.", "The values leave out spin–orbit coupling."], "values": {"mean_charges_e": {"Y": 1.56, "Cu": -1.39, "Au": -2.08, "Zn": -1.39}, "charges_of_unlike_sites_e": {"Y1": 1.53, "Y2": 1.59}, "mean_basin_volumes_Å3": {"Y": 16.6, "Cu": 24.9, "Au": 32.5, "Zn": 25.9}}, "structure": {"cell": {"a": 4.971, "c": 24.512}, "sites": [["Y", "6c", 0, 0, 0.1246], ["Y", "6c", 0, 0, 0.3751], ["Cu", "6c", 0, 0, 0.2444], ["Au", "3a", 0, 0, 0], ["Zn", "3b", 0, 0, 0.5]], "relaxed_in": "r²SCAN", "starting_structure": "a calculated one from the Alexandria database"}, "ground_state": {"method": "r²SCAN", "program": "our DFT code", "energy_above_hull_meV_per_atom": 22, "magnetic_order": "none"}, "run_times": {"this_property": ["Our DFT code, r²SCAN single point with Bader charges (8 atoms, 500 k-points): 19 s on 4 vCPUs (Intel Xeon)."]}}